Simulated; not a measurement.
{"formula": "Sr3Fe2O7", "space_group": "I4/mmm", "property": "surface energy and work function", "of": {"face": "(0 0 1)", "termination": "O, with Sr at 0.19 Å beneath it as cut"}, "method": {"name": "r²SCAN on a slab", "program": "dft", "known_error": "In our r²SCAN tests on four faces of Fe and Ni, work functions were 0.25 to 1.0 eV too low, and Fe's mean surface energy matched measurement; other magnets' are untested."}, "notes": ["The slab was started in the crystal's magnetic order, and no other was tried at the face.", "The surface stress is rough: in our test on one face of a metal, it went from 0.8 to 1.9 N/m with the mesh and the thickness.", "The moments are sizes, for each element's outermost atoms, however deep those lie. Each is within a sphere whose radius is about 0.4 of its atom's shortest bond, so a change in that bond at the face changes the value by that alone.", "The cut breaks 13.7 Sr–O (2.51 Å) bonds per nm², for the two new faces together.", "The slab's atoms weren't shaken in DFT, so any distortion that orders the orbitals at the face may have been missed. In our tests with a U on six faces whose ions have a choice of orbitals, shaking lowered two surface energies, by 12 and 23%.", "The slab is bare and stoichiometric. A learned potential (PET-OMat) chose its cut and starting positions, from which r²SCAN relaxed it. A reconstruction may have been missed, and no other thickness was tried.", "The remaining notes are on the crystal's structure and ground state.", "Without a U, r²SCAN can turn an insulating oxide or halide with moments into a metal.", "r²SCAN can give a metal moments that are too large, or that the real one lacks, and can choose the wrong order."], "caution": "Some of these results are doubtful; see the notes after them.", "values": {"surface_energy_J_per_m2": 0.64, "work_function_eV": 2.89, "tensile_surface_stress_averaged_over_directions_N_per_m": 0.8, "outer_atoms_move_out_from_slab_middle_A": {"O": -0.03}, "moment_within_spheres_of_topmost_atoms_μB": {"Fe": 3.12}, "their_moment_within_spheres_in_the_crystal_μB": {"Fe": 3.16}}, "structure": {"cell": {"a": 3.824, "c": 20.13}, "sites": [["Sr", "2a", 0, 0, 0], ["Sr", "4e", 0, 0, 0.183], ["Fe", "4e", 0, 0, 0.4034], ["O", "2b", 0, 0, 0.5], ["O", "4e", 0, 0, 0.3076], ["O", "8g", 0, 0.5, 0.0952]], "relaxed_in": "r²SCAN", "starting_structure": "a calculated one from the Materials Project", "slab": {"atoms": 24, "thickness_A": 20.1, "surface_cell": {"a": 3.82, "b": 3.82, "gamma": 90.0}}}, "ground_state": {"method": "r²SCAN", "program": "dft", "energy_above_hull_meV_per_atom": 0, "magnetic_order": "antiferromagnetic", "kind_of_order_is_decided_in_this_method": false}, "notes_on_the_results": {"notes": ["In r²SCAN+U (U = 2.5 eV on Fe) the crystal is a metal. Here it's relaxed and cut without the U, which our slabs keep only for closed shells, or for magnets with a clear gap. The slab's d or f electrons may still have settled in other orbitals than the crystal's, which isn't checked directly.", "The remaining notes are on the crystal's structure and ground state.", "The magnetic order is undecided, since the lowest states are too close to rank with confidence."]}, "run_times": {"this_property": ["The learned potential PET-OMat, first guess at the structure, which DFT may not use (24 atoms): 13 s on 4 vCPUs (AMD EPYC).", "The learned potential PET-OMat, screening and relaxations of candidate slabs, 4 runs: from 52 s (at most 96 atoms, 1 face) to 3.4 min (at most 161 atoms, 5 faces) on 16 vCPUs, summing to 8.0 min.", "r²SCAN relaxation in a fixed cell, 4 runs (spin-polarised, cell with vacuum): from 39 s (24 atoms, 100 k-points, 6 steps) to 13 min (96 atoms, 20 k-points, 7 steps) on 16 vCPUs (AMD EPYC), summing to 26 min.", "r²SCAN relaxation in a fixed cell (96 atoms, 20 k-points, spin-polarised, cell with vacuum, 13 steps): 22 min on 32 vCPUs (AMD EPYC).", "r²SCAN single point, 7 runs (spin-polarised): from 30 s (24 atoms, 225 k-points, cell with vacuum) to 9.6 min (96 atoms, 45 k-points, cell with vacuum) on 16 vCPUs (AMD EPYC), summing to 23 min.", "r²SCAN single point (96 atoms, 45 k-points, spin-polarised, cell with vacuum): 11 min on 32 vCPUs (AMD EPYC).", "Together these used 33 vCPU-hours.", "These runs were for 5 cuts of its faces together."]}}